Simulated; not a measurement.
{"formula": "SrMg6Ge2", "space_group": "P4/mmm", "property": "plasma frequency and Fermi velocity", "method": {"name": "r²SCAN", "program": "The DFT code and BoltzTraP2 26.3.1", "known_error": "In our tests on 28 metals, its plasma frequencies missed the measured ones by 13% in the median and were mostly too high, most of all in the magnets Fe and FeSn, at 1.7 and 2.6 times the measured."}, "notes": ["BoltzTraP2 interpolated the bands from 654 irreducible k-points. The sums over the Fermi surface are at 300 K, without spin–orbit coupling. The plasma frequency is Drude's, unscreened. All electrons are taken to have one mean free path λ, which isn't calculated. Correlations that make electrons heavier are left out."], "values": {"plasma_frequency_eV": 4.79, "rms_fermi_velocity_1e5_m_per_s": 8.48, "resistivity_times_mean_free_path_1e-16_ohm_m2": 19.1, "lowest_plasma_frequency_eV": 4.58, "highest_plasma_frequency_eV": 5.17, "resistivity_times_mean_free_path_along_best_axis_1e-16_ohm_m2": 17.2, "resistivity_times_mean_free_path_along_worst_axis_1e-16_ohm_m2": 20.2}, "structure": {"cell": {"a": 4.468, "c": 10.418}, "sites": [["Sr", "1a", 0, 0, 0], ["Mg", "1b", 0, 0, 0.5], ["Mg", "1d", 0.5, 0.5, 0.5], ["Mg", "4i", 0, 0.5, 0.2803], ["Ge", "2h", 0.5, 0.5, 0.1269]], "relaxed_in": "r²SCAN", "starting_structure": "a calculated one from the Alexandria database"}, "ground_state": {"method": "r²SCAN", "program": "dft", "energy_above_hull_meV_per_atom": 51, "magnetic_order": "none"}, "notes_on_the_results": {"notes": ["The plasma frequency is 4.58 eV in the ab plane and 5.17 along c, with a root mean square of 4.79. On their own k-mesh, these sums have 0.28 states per eV and atom at the Fermi level.", "The resistivity times λ is 20.2 × 10⁻¹⁶ Ω m² in the ab plane and 17.2 along c, with a harmonic mean of 19.1."]}, "run_times": {"this_property": ["r²SCAN single point with band energies (9 atoms, 256 k-points, bands at 50 k-points): 15 s on 4 vCPUs (AMD EPYC).", "r²SCAN single point with band energies, 6 runs (9 atoms, 256 k-points): from 8 s (bands at 105 k-points) to 14 s (bands at 654 k-points) on 16 vCPUs (AMD EPYC), summing to 64 s.", "BoltzTraP2, band interpolation and Boltzmann transport, 4 runs (9 atoms, 5 bands): from 7 s (50 irreducible k-points) to 14 s (654 irreducible k-points) on 4 vCPUs (AMD EPYC), summing to 39 s.", "Together these used 21 vCPU-minutes."]}}